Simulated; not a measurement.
{"formula": "Sr6InAl2", "space_group": "Immm", "property": "plasma frequency and Fermi velocity", "method": {"name": "r²SCAN", "program": "The DFT code and BoltzTraP2 26.3.1", "known_error": "In our tests on 28 metals, its plasma frequencies missed the measured ones by 13% in the median and were mostly too high, most of all in the magnets Fe and FeSn, at 1.7 and 2.6 times the measured."}, "notes": ["BoltzTraP2 interpolated the bands from 1000 irreducible k-points. The sums over the Fermi surface are at 300 K, without spin–orbit coupling. The plasma frequency is Drude's, unscreened. All electrons are taken to have one mean free path λ, which isn't calculated. Correlations that make electrons heavier are left out.", "These are the figures of the magnetic order that is given, and can change much with that order."], "caution": "The crystal's structure or ground state is in some doubt; see the notes after the results.", "structure": {"cell": {"a": 10.822, "b": 11.03, "c": 11.922}, "sites": [["Sr", "8l", 0, 0.2957, 0.325], ["Sr", "8m", 0.1972, 0, 0.2459], ["Sr", "8n", 0.1831, 0.2736, 0], ["In", "2a", 0, 0, 0], ["In", "2c", 0.5, 0.5, 0], ["Al", "4e", 0.3719, 0, 0], ["Al", "4j", 0.5, 0, 0.3917]], "relaxed_in": "r²SCAN", "starting_structure": "a calculated one from the Alexandria database"}, "values": {"plasma_frequency_eV": 1.56, "rms_fermi_velocity_1e5_m_per_s": 2.42, "resistivity_times_mean_free_path_1e-16_ohm_m2": 54.8, "lowest_plasma_frequency_eV": 1.19, "highest_plasma_frequency_eV": 1.84, "resistivity_times_mean_free_path_along_best_axis_1e-16_ohm_m2": 45.8, "resistivity_times_mean_free_path_along_worst_axis_1e-16_ohm_m2": 86.4, "spin_polarisation_of_current_percent": 39}, "ground_state": {"method": "r²SCAN", "program": "dft", "energy_above_hull_meV_per_atom": 59, "magnetic_order": "ferromagnetic"}, "notes_on_the_results": {"notes": ["The plasma frequency is 1.84 eV along a, 1.57 along c and 1.19 along b, with a root mean square of 1.56.", "The resistivity times λ is 45.8 × 10⁻¹⁶ Ω m² along c, 46.9 along a and 86.4 along b, with a harmonic mean of 54.8.", "The mean plasma frequency is 1.30 eV for the majority spin and 0.86 eV for the minority spin, which add in squares. In these sums the two spins have 0.37 and 0.25 states per eV and atom, with root-mean-square velocities of 2.62 and 2.10 × 10⁵ m/s. With one relaxation time, the current's spin polarisation is 39%, in favour of the majority spin.", "The remaining notes are on the crystal's structure and ground state.", "DFT often gives a metal weak moments that the real one lacks, so this one's may not be real."]}, "run_times": {"this_property": ["r²SCAN single point with band energies, 10 runs (18 atoms, 5×5×5 k-mesh, spin-polarised): from 48 s (bands at 58 k-points) to 5.4 min (bands at 320 k-points) on 16 vCPUs, summing to 22 min.", "BoltzTraP2, band interpolation and Boltzmann transport, 5 runs (18 atoms, 22 bands): from 5 s (25 irreducible k-points) to 15 s (1,000 irreducible k-points) on 4 vCPUs (AMD EPYC), summing to 38 s.", "Together these used 6.0 vCPU-hours."]}}